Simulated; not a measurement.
{"step": "H in the O vacancy + H on a nearby anion → the vacancy + H₂, in a cell of charge +2", "site": "a vacancy of O", "place": "0.4 Å into the amorphous SiO₂ from interface 1, β-Ga₂O₃(-201) under amorphous SiO₂", "stack": "amorphous SiO₂ on β-Ga₂O₃(-201)", "series": ["the reactions of one O vacancy (at O185, a vacancy of O) in a stack of amorphous SiO₂ on β-Ga₂O₃(-201), by the reagent", "the step H in the O vacancy + H on a nearby anion → the vacancy + H₂, in a cell of charge +2, at the O vacancy of amorphous SiO₂ in a stack of amorphous SiO₂ on β-Ga₂O₃(-201), by its depth at interface 1, β-Ga₂O₃(-201) under amorphous SiO₂"], "model": "The clean cell has 249 atoms and is 10.6 × 10.6 Å in the plane. It repeats 14 Å of β-Ga₂O₃ and 13 Å of amorphous SiO₂, with no vacuum. The periodic stack has 14 Å of β-Ga₂O₃(-201), at its own lattice, and 13 Å of amorphous SiO₂, with two abrupt interfaces and no hydrogen. The glass was melted and quenched between the crystal's faces, with springs to keep the crystal whole, on the learned potential NEP89, and then annealed on the learned potential PET-MAD, while a restraint kept the layers from polarising along the normal. This one was chosen from 8 that r²SCAN relaxed, by their energies, gaps, built-in fields and odd coordinations. r²SCAN aged it by keeping whichever of 210 local disturbances lowered it, and relaxed its atoms and its period. In r²SCAN its highest filled orbital is a tail state, mostly on one O atom. It is one model of many possible local structures. In HSE06 the clean stack has filled states on O up to 0.4 eV over the crystal's valence edge, which can take a hole from a defect.", "method": "Plane-wave PAW DFT in our DFT code, with waves that fade out about a cutoff of 510 eV and end at 561, the one k-point (¼, ¼, ¼) and 0.01 eV of Gaussian smearing. A model of springs sketched routes for this step, with its possible partners and the sides from which they meet. A learned potential followed those, and proposed 4 routes. The meta-GGA r²SCAN took a single point at each one's top, and relaxed the ends of each, with all atoms free in a fixed lattice. It ran a climbing-image nudged elastic band of five inner images on 1 of them. The screened hybrid HSE06 then relaxed that route's ends and band again. The values in the double range-separated hybrid HISS are single points on HSE06's structures. A charge's periodic images are removed by this study's own solution of Komsa and Pasquarello's model for layered dielectrics. A band edge is the bulk's in the same functional, lined up by the potential in its layer. Every functional's start, top and end were solved with a search for lower electronic states. This is one step at one site of one model, and another mechanism can be lower. The energies have no vibrations, tunnelling or temperature.", "known_errors": "Against 10 measured activation energies of H₂'s reaction with dangling bonds and of the H's loss, with zero-point terms, HSE06 was 0.35 eV off on average (16% of their size). That missed our marks, but beat predicting no change between like cases. The others' mean misses were: HISS 0.36 eV (17%), r²SCAN 0.39 eV (18%). At the Si and Ge of a channel, its barriers counted from H₂ in the gas were on average 0.33 eV too low (21%), and its energies to free an H atom 0.48 eV too high (18%). Some of the measured barriers count from H₂ dissolved in the oxide, which could move that first error by 0.1 eV (6%) either way. Those are all in Si, SiGe, SiC or SiO₂, and no other material's, passivant's or step's energy was checked. In 162 cases drawn at random, a wider search from another seed found a top over 0.1 eV lower in r²SCAN for 11, by up to 1.05 eV (65% of its barrier). In 124 cases, VASP's r²SCAN barrier on the same structures differed by 0.01 eV on average (0.9%).", "notes": ["In HSE06 and r²SCAN the program warned that an end may lie above its minimum, which would make the barrier from it too low.", "In HSE06 the path passes a well of at least 0.51 eV, so it is more than one step, and only one of its tops was climbed.", "In r²SCAN the path from the start has to climb at least 0.80 eV out of a well past the top, which is more than its barrier. So no rate is given that way.", "In r²SCAN the path passes a well of at least 0.80 eV, so it is more than one step, and only one of its tops was climbed.", "In r²SCAN another route's start, with the reactants placed otherwise, lies 0.10 eV under this one's, so the barrier from there is that much higher.", "In r²SCAN another route's end, with the products placed otherwise, lies 0.30 eV under this one's, so the barrier from there is that much higher."], "conventions": "The reaction energy is the end's less the start's. Each is this route's own local minimum, with the reactants or the products side by side, and their lowest form can lie well under it. Atoms keep their numbers in the clean stack, but for added ones and the site's own H, which follow those, and z runs across the layers. Each near atom is given in one periodic image, so a bond may cross the cell's edge. An IAO charge is an atom's charge in our DFT code's intrinsic atomic orbitals. This thin cell's gap is wider than the bulk's, so it can hold a carrier on atoms that it would leave in a thick layer.", "bonds_in_HSE06": {"broken": ["Ga53–O138", "Ga56–O102", "Ga59–O224", "Si152–H250", "O235–H251"], "formed": ["Ga56–O245", "O138–Si152", "H250–H251"]}, "barrier_eV": {"HSE06": 0.55, "HISS": 0.63, "r²SCAN": 0.54}, "reverse_barrier_eV": {"HSE06": 1.07, "HISS": 1.3, "r²SCAN": 1.06}, "reaction_energy_eV": {"HSE06": -0.52, "HISS": -0.67, "r²SCAN": -0.52}, "agreement_of_the_functionals": {"spread_of_the_barrier": "0.09 eV, or 16% of HSE06's barrier", "all_give_the_reaction_energy_one_sign": true}, "paths": {"HSE06": {"distance_along_it_angstrom": [0.0, 2.88, 4.7, 5.32, 7.34, 9.3, 11.16], "uncorrected_energy_eV": [0.0, 0.56, -0.25, -0.32, 0.19, -0.33, -0.47], "lengths_angstrom": {"Ga53–O138": [1.9, 1.91, 1.91, 1.91, 2.11, 2.9, 2.84], "Ga56–O102": [2.06, 2.08, 2.94, 2.96, 2.98, 3.04, 3.04], "Ga56–O245": [3.02, 2.86, 2.09, 2.08, 2.08, 2.05, 2.04], "Ga57–H250": [3.34, 2.81, 3.16, 3.16, 3.36, 4.23, 5.42], "Ga58–H250": [2.51, 2.39, 2.57, 2.55, 2.62, 3.26, 4.31], "Ga59–O224": [2.29, 2.39, 2.34, 2.44, 2.53, 2.67, 2.75], "O138–Si152": [2.81, 2.63, 2.78, 2.81, 2.16, 1.68, 1.67], "Si152–H250": [1.44, 1.45, 1.46, 1.45, 1.5, 2.29, 2.67], "O235–H251": [0.99, 1.17, 2.76, 2.9, 2.63, 2.17, 2.72], "H250–H251": [3.02, 2.09, 2.39, 2.58, 1.31, 0.74, 0.74]}}, "r²SCAN": {"distance_along_it_angstrom": [0.0, 2.89, 5.57, 7.17, 9.11, 11.27, 12.99], "uncorrected_energy_eV": [0.0, 0.55, -0.45, -0.28, 0.35, -0.37, -0.47], "lengths_angstrom": {"Ga53–O138": [1.9, 1.91, 1.91, 1.91, 2.28, 2.88, 2.81], "Ga56–O102": [2.08, 2.1, 2.1, 2.94, 3.0, 3.05, 3.05], "Ga56–O245": [2.97, 2.8, 2.88, 2.09, 2.06, 2.05, 2.04], "Ga57–H250": [3.33, 2.81, 3.11, 3.15, 3.43, 4.46, 5.42], "Ga58–H250": [2.52, 2.4, 2.52, 2.59, 2.67, 3.43, 4.35], "Ga59–O224": [2.27, 2.38, 2.4, 2.31, 2.55, 2.67, 2.73], "O138–Si152": [2.82, 2.64, 2.81, 2.79, 1.94, 1.68, 1.68], "Si152–H250": [1.44, 1.45, 1.46, 1.45, 1.58, 2.45, 2.68], "O235–H251": [0.99, 1.17, 3.95, 2.78, 2.58, 2.15, 2.71], "H250–H251": [3.04, 2.09, 3.47, 2.4, 1.05, 0.74, 0.74]}}}, "hydrogen's_vibrations_in_r²SCAN": {"moving_atoms_with_all_others_held": ["H250", "H251"], "harmonic_modes_per_cm": {"start": [610, 827, 913, 1205, 2390, 3145], "top": ["519i", 894, 1103, 1289, 1478, 2339], "end": [209, 350, 471, 566, 695, 4484]}, "zero_point_energy_to_add_eV": {"barrier": {"H": -0.123, "D": -0.087}, "reverse_barrier": {"H": 0.02, "D": 0.014}, "reaction_energy": {"H": -0.144, "D": -0.102}}}, "rates": {"about": "Estimates as (kT/h) exp(−barrier/kT), with any zero-point term above, and with no entropy or tunnelling. They are for atoms that already lie as at that end, so the supply of a reactant isn't in them. A barrier under 0.15 eV has none, nor has a path with no top between its ends, or an end that is held or that lies over a dip. The isotope ratio is from the harmonic partition functions of the modes above. An error of 0.1 eV is a factor of 18 at 125 °C, and of 6 at 400 °C.", "forward at 125 °C": {"log10_per_second": {"HSE06": 7.5, "HISS": 6.5}, "spread_in_decades": 1.0, "rate_over_that_with_D_for_every_moving_H": 3.3}, "forward at 400 °C": {"log10_per_second": {"HSE06": 10.0, "HISS": 9.4}, "spread_in_decades": 0.6, "rate_over_that_with_D_for_every_moving_H": 2.2}, "reverse at 125 °C": {"log10_per_second": {"HSE06": -0.9, "HISS": -3.8, "r²SCAN": -0.8}, "spread_in_decades": 3.0, "rate_over_that_with_D_for_every_moving_H": 1.6}, "reverse at 400 °C": {"log10_per_second": {"HSE06": 5.0, "HISS": 3.3, "r²SCAN": 5.1}, "spread_in_decades": 1.8, "rate_over_that_with_D_for_every_moving_H": 1.8}}, "electrons_in_HSE06": {"gap of β-Ga₂O₃, eV": 4.19, "start": {"iao_charges": {"H250": -0.13, "H251": 0.43, "Si152": 1.57, "Ga57": 1.17, "Ga58": 1.17, "O235": -0.74}}, "top": {"iao_charges": {"H250": -0.17, "H251": 0.39, "Si152": 1.58, "Ga57": 1.17, "Ga58": 1.16, "O235": -0.77}}, "end": {"iao_charges": {"H250": -0.03, "H251": 0.02, "Si152": 1.8, "Ga57": 1.17, "Ga58": 1.2, "O235": -0.88}}}, "ends_in_HSE06": {"start": [{"atom": "H250", "bonds_angstrom": {"Si152": 1.444}}, {"atom": "H251", "bonds_angstrom": {"O235": 0.99}}, {"atom": "Si152", "bonds_angstrom": {"H250": 1.444, "O246": 1.608, "O129": 1.627, "O235": 1.785}, "bond_angles_degrees": [99.3, 103.0, 105.2, 108.6, 115.7, 125.4]}, {"atom": "Ga57", "bonds_angstrom": {"O145": 1.793, "O132": 1.804, "O144": 1.812, "O103": 2.016}, "bond_angles_degrees": [87.5, 90.1, 113.8, 116.6, 118.9, 123.6]}, {"atom": "Ga58", "bonds_angstrom": {"O203": 1.8, "O145": 1.809, "O149": 1.833, "O138": 1.862}, "bond_angles_degrees": [98.7, 105.5, 110.5, 111.5, 112.4, 116.9]}, {"atom": "O235", "bonds_angstrom": {"H251": 0.99, "Si165": 1.782, "Si152": 1.785}, "bond_angles_degrees": [108.6, 120.5, 130.3]}], "end": [{"atom": "H250", "bonds_angstrom": {"H251": 0.737}}, {"atom": "H251", "bonds_angstrom": {"H250": 0.737}}, {"atom": "Si152", "bonds_angstrom": {"O235": 1.607, "O246": 1.625, "O129": 1.654, "O138": 1.672}, "bond_angles_degrees": [98.3, 102.8, 106.7, 111.7, 116.3, 119.4]}, {"atom": "Ga57", "bonds_angstrom": {"O132": 1.794, "O145": 1.798, "O144": 1.818, "O103": 1.977}, "bond_angles_degrees": [88.3, 91.9, 112.2, 113.9, 121.0, 122.9]}, {"atom": "Ga58", "bonds_angstrom": {"O203": 1.781, "O145": 1.797, "O149": 1.844, "O138": 1.939}, "bond_angles_degrees": [98.5, 101.6, 104.8, 107.9, 119.0, 126.7]}, {"atom": "O235", "bonds_angstrom": {"Si152": 1.607, "Si165": 1.628}, "bond_angles_degrees": [130.3]}]}, "near_atoms_in_HSE06_angstrom": {"start": {"H251": [1.84, -1.35, 0.9], "O235": [1.58, -1.2, -0.05], "O203": [-1.45, 1.11, -0.04], "H250": [0.95, 1.12, -0.61], "Si152": [2.09, 0.28, -0.91], "Si165": [0.45, -2.49, -0.54], "O189": [-0.95, -2.16, 0.19], "Ga58": [-1.23, 1.58, -1.77], "O138": [-0.09, 0.43, -2.68], "O198": [0.02, 2.27, 1.75], "O124": [0.46, -2.43, -2.15], "O246": [3.35, 1.05, -0.28], "O232": [0.04, -0.05, 3.41], "O129": [2.49, -0.27, -2.38], "O227": [1.12, -3.75, 0.16], "Ga53": [-0.74, -1.12, -3.58], "O149": [-2.92, 1.19, -2.38], "Ga59": [-3.4, -0.44, -1.77], "O187": [1.7, -1.96, 2.73], "O145": [-0.83, 3.31, -2.1], "Si164": [1.48, -0.67, 3.73], "Ga52": [1.5, 0.93, -3.72], "O132": [2.1, 2.5, -2.72], "O200": [2.72, 0.28, 3.32], "Ga57": [0.82, 3.77, -2.64], "O224": [-4.76, 0.71, -0.33], "Ga47": [-0.04, -4.11, -3.37], "O91": [0.52, 2.03, -4.89], "O144": [1.02, -5.17, -2.08], "O245": [3.14, 4.78, 0.29], "Ga48": [-1.91, 4.39, -3.38], "Ga56": [2.7, -4.65, -2.5], "O102": [1.88, -3.76, -4.17], "O103": [0.04, 4.67, -4.27], "Ga42": [1.0, 3.69, -5.53], "O97": [2.66, 4.14, -4.87]}, "top, those over 0.1 Å from the start": {"H251": [0.0, 0.0, 0.0], "O235": [0.93, -0.69, -0.2], "O203": [-1.03, 0.87, 0.01], "H250": [1.06, 1.57, -0.88], "Si152": [1.96, 0.44, -1.01], "Si165": [0.37, -2.32, -0.54], "O189": [-1.08, -2.24, 0.14], "O198": [0.19, 2.29, 1.75], "O227": [1.18, -3.5, 0.19], "O149": [-2.89, 1.21, -2.22], "O187": [1.7, -2.01, 2.83], "O245": [3.09, 4.9, 0.21]}, "end, those over 0.1 Å from the start": {"H251": [1.36, 0.97, 1.5], "O235": [1.37, -1.03, -0.33], "O203": [-1.46, 1.14, 0.13], "H250": [1.71, 0.34, 1.39], "Si152": [1.82, 0.18, -1.28], "Si165": [0.37, -2.28, -0.63], "O189": [-1.08, -2.03, 0.04], "Ga58": [-1.15, 1.67, -1.55], "O138": [0.45, 0.71, -2.08], "O198": [-0.04, 2.45, 1.8], "O124": [0.4, -2.39, -2.3], "O246": [2.83, 1.27, -0.61], "O232": [0.0, 0.06, 3.56], "O129": [2.68, -0.35, -2.59], "O227": [0.99, -3.6, 0.06], "Ga53": [-0.66, -1.32, -3.72], "O149": [-2.77, 1.18, -2.29], "O187": [1.57, -1.91, 2.88], "Si164": [1.42, -0.63, 3.86], "Ga52": [1.69, 0.96, -3.87], "O132": [2.19, 2.57, -2.88], "O200": [2.71, 0.3, 3.58], "O224": [-5.24, 0.75, -0.26], "Ga47": [0.07, -4.14, -3.46], "O245": [3.14, 5.13, 0.11], "Ga56": [2.82, -4.84, -1.84], "O102": [1.75, -3.62, -4.41], "O97": [2.72, 4.16, -4.95]}}, "run_times": ["r²SCAN relaxation in our DFT code (249 atoms): 51 s on 16 vCPUs (AMD EPYC).", "r²SCAN single point with a search for lower states in our DFT code (249 atoms): 101 s on 16 vCPUs (AMD EPYC).", "sketches of the reaction's routes from a model of springs: 4 s on 2 vCPUs (Intel Xeon).", "searches for saddles and their ends with a learned potential, and not DFT (250 atoms): 158 s on one shared H100.", "r²SCAN single point in our DFT code, 4 runs (250 atoms): 64 to 175 s each on 16 vCPUs (AMD EPYC 9755, Intel Xeon, Intel Xeon 6975P-C).", "r²SCAN relaxation of a reaction's end in our DFT code, 8 runs (250 atoms): 120 to 238 s each on 16 vCPUs (AMD EPYC, AMD EPYC 9755, Intel Xeon, Intel Xeon 6975P-C, Intel Xeon Platinum 8488C).", "r²SCAN elastic band in our DFT code (250 atoms): 85 s on one H100.", "r²SCAN single point with a search for lower states in our DFT code, 3 runs (250 atoms): 12 s each on one H100.", "HSE06 relaxation in our DFT code (249 atoms): 293 s on 16 vCPUs (AMD EPYC).", "HSE06 single point with a search for lower states in our DFT code (249 atoms): 37 s on one H200.", "HSE06 relaxation of a reaction's end in our DFT code, 2 runs (250 atoms): 16 s each on one H100.", "HSE06 elastic band in our DFT code (250 atoms): 155 s on one H100.", "HSE06 single point with a search for lower states in our DFT code, 3 runs (250 atoms): 36 to 37 s each on one H100.", "HISS single point with a search for lower states in our DFT code, 4 runs (249 to 250 atoms): 53 to 61 s each on one H100.", "r²SCAN displacements of hydrogen in our DFT code, 3 runs (250 atoms): 451 to 814 s each on 16 vCPUs (Intel Xeon 6975P-C, Intel Xeon Platinum 8488C)."]}